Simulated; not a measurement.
{"formula": "NiIr", "space_group": "I4_1/amd", "property": "surface energy and work function", "of": {"face": "(1 1 2)", "termination": "NiIr, with NiIr at 2.12 Å beneath it as cut"}, "method": {"name": "r²SCAN on a slab", "program": "dft", "known_error": "In our r²SCAN tests on four faces of Fe and Ni, work functions were 0.25 to 1.0 eV too low, and Fe's mean surface energy matched measurement; other magnets' are untested."}, "notes": ["The slab was started in the crystal's magnetic order, and no other was tried at the face.", "The surface stress is rough: in our test on one face of a metal, it went from 0.8 to 1.9 N/m with the mesh and the thickness.", "The cut breaks 34.2 Ni–Ir (2.57 to 2.61 Å), 8.6 Ir–Ir (2.61 Å) and 8.6 Ni–Ni (2.61 Å) bonds per nm², for the two new faces together.", "The slab is bare and stoichiometric. A learned potential (PET-OMat) chose its cut and starting positions, from which r²SCAN relaxed it. A reconstruction may have been missed, and no other thickness was tried.", "The values leave out spin–orbit coupling."], "caution": "The crystal's structure or ground state is in some doubt; see the notes after the results.", "values": {"surface_energy_J_per_m2": 2.36, "work_function_eV": 5.32, "tensile_surface_stress_averaged_over_directions_N_per_m": 3.3, "outer_atoms_move_out_from_slab_middle_A": {"Ni": 0.01, "Ir": -0.06}}, "structure": {"origin_choice": 2, "cell": {"a": 3.636, "c": 7.491}, "sites": [["Ni", "4a", 0, 0.75, 0.125], ["Ir", "4b", 0, 0.25, 0.375]], "relaxed_in": "r²SCAN", "starting_structure": "a calculated one from the Alexandria database", "slab": {"atoms": 40, "thickness_A": 10.6, "surface_cell": {"a": 6.86, "b": 6.86, "gamma": 82.9}}}, "ground_state": {"method": "r²SCAN", "program": "dft", "energy_above_hull_meV_per_atom": 0, "magnetic_order": "antiferromagnetic", "kind_of_order_is_decided_in_this_method": false}, "notes_on_the_results": {"notes": ["The remaining notes are on the crystal's structure and ground state.", "The magnetic order is undecided, since the lowest states are too close to rank with confidence. Only some starts reach its moments, and DFT often gives such a metal moments that the real one lacks, so this one's may not be real.", "The moments vanish in a run with spin–orbit coupling, so the magnetic order that is given may exist only without it."]}, "run_times": {"this_property": ["The learned potential PET-OMat, first guess at the structure, which DFT may not use (8 atoms): 10 s on 4 vCPUs (AMD EPYC).", "The learned potential PET-OMat, screening and relaxations of candidate slabs, 3 runs (at most 96 atoms): from 19 s (1 face) to 1.8 min (13 faces) on 16 vCPUs (AMD EPYC), summing to 2.9 min.", "r²SCAN relaxation in a fixed cell, 3 runs (spin-polarised, cell with vacuum): from 47 s (24 atoms, 50 k-points, 4 steps) to 2.4 min (40 atoms, 36 k-points, 4 steps) on 16 vCPUs (AMD EPYC), summing to 4.0 min.", "r²SCAN single point, 6 runs (spin-polarised): from 49 s (8 atoms, 2,160 k-points) to 3.1 min (40 atoms, 64 k-points, cell with vacuum) on 16 vCPUs (AMD EPYC), summing to 8.7 min.", "Together these used 4.2 vCPU-hours.", "These runs were for 3 cuts of its faces together."]}}